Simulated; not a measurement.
{"formula": "Sr2VO4Cl", "space_group": "Pbcm", "property": "surface energy and band edges", "of": {"face": "(0 1 1)", "termination": "O, with Cl at 0.11 Å beneath it as cut"}, "method": {"name": "r²SCAN on a slab, with HSE06 for the band edges that are marked so", "program": "dft", "known_error": "In our tests on ten faces, ionisation energies were on average 0.4 eV off in HSE06 and 0.8 in r²SCAN, and up to 1.1 and 1.7 too low (MgO), and seven faces' affinities 0.3 and 0.4 eV off on average, and up to 0.9 and 1.2; the surface energy is untested."}, "notes": ["The band edges are the crystal's own, and leave out the face's states in the gap.", "The cut breaks 11.1 Sr–O (2.53 to 2.73 Å) and 4.4 Sr–Cl (3.04 to 3.11 Å) bonds per nm², for the two new faces together.", "The slab is bare and stoichiometric. A learned potential (PET-OMat) chose its cut and starting positions, from which r²SCAN relaxed it, with its middle held. A reconstruction may have been missed.", "The remaining notes are on the crystal's structure and ground state.", "In our tests on thirteen oxides of pentavalent V, the gap in r²SCAN was from 13% narrower than the measured one to 30% wider, and more often wider."], "structure": {"cell": {"a": 6.554, "b": 7.505, "c": 11.493}, "sites": [["Sr", "4c", 0.1242, 0.25, 0], ["Sr", "4d", 0.364, 0.5335, 0.25], ["V", "4c", 0.6272, 0.25, 0], ["O", "8e", 0.2168, 0.5738, 0.0293], ["O", "8e", 0.4716, 0.2259, 0.619], ["Cl", "4d", 0.0121, 0.8118, 0.25]], "relaxed_in": "r²SCAN", "starting_structure": "a calculated one from the Materials Project", "slab": {"atoms": 96, "thickness_A": 18.9, "surface_cell": {"a": 6.55, "b": 13.73, "gamma": 90.0}}}, "values": {"surface_energy_J_per_m2": 0.62, "ionisation_energy_eV": 6.97, "electron_affinity_eV": 2.79, "ionisation_energy_hse06_eV": 7.61, "electron_affinity_hse06_eV": 2.31, "gap_at_face_eV": 3.54, "filled_surface_states_above_valence_top_eV": 0.47, "empty_surface_states_below_conduction_bottom_eV": 0.16, "tensile_surface_stress_averaged_over_directions_N_per_m": 1.2, "outer_atoms_move_out_from_slab_middle_A": {"O": -0.02}}, "ground_state": {"method": "r²SCAN", "program": "dft", "energy_above_hull_meV_per_atom": 0, "magnetic_order": "none"}, "run_times": {"this_property": ["The learned potential PET-OMat, first guess at the structure, which DFT may not use (32 atoms): 13 s on 4 vCPUs (AMD EPYC).", "The learned potential PET-OMat, screening and relaxations of candidate slabs, 3 runs (at most 128 atoms): from 3.9 min (1 face) to 16 min (12 faces) on 16 vCPUs (AMD EPYC), summing to 25 min.", "r²SCAN relaxation in a fixed cell, 6 runs (6 k-points, cell with vacuum): from 17 s (64 atoms, 6 steps) to 49 s (96 atoms, 6 steps) on 16 vCPUs (AMD EPYC), summing to 3.4 min.", "r²SCAN single point, 9 runs (cell with vacuum): from 11 s (64 atoms, 2 k-points) to 63 s (96 atoms, 8 k-points) on 16 vCPUs (AMD EPYC), summing to 4.2 min.", "r²SCAN single point, 3 runs (32 atoms): from 45 s (24 k-points) to 57 s (32 k-points) on 4 vCPUs (Intel Xeon), summing to 2.6 min.", "r²SCAN single point with band energies, 3 runs (96 atoms, cell with vacuum): from 49 s (6 k-points, bands at 14 k-points) to 2.0 min (8 k-points, bands at 17 k-points) on 16 vCPUs (AMD EPYC), summing to 3.9 min.", "r²SCAN single point with band energies, 2 runs (32 atoms, bands at 1 k-point): 11 s (12 k-points) and 35 s (18 k-points) on 4 vCPUs.", "HSE06 single point with band energies (32 atoms, 12 k-points, bands at 2 k-points): 23 s on 16 vCPUs (AMD EPYC).", "HSE06 single point, 3 runs (64 atoms, cell with vacuum): from 52 s (2 k-points) to 1.8 min (4 k-points) on 16 vCPUs (AMD EPYC), summing to 4.2 min.", "Together these used 11 vCPU-hours.", "These runs were for 3 cuts of its faces together."]}}